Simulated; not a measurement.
{"formula": "Cu2CdSiS4", "space_group": "Pmn2_1", "property": "point defect", "of": {"defect": "Ni on Cu's site"}, "method": {"name": "HSE06 supercell at one k-point, with the atoms held where r²SCAN left them after a search in PBEsol, and corrected for its size", "program": "VASP 6.6.1, with our DFT code for the band gap and the permittivities, and pydefect 0.10.1 for the correction", "known_error": "Twelve levels of V to Ni in five semiconductors, none an oxide or halide, lay 0.2 eV too near the valence band on average and up to 0.75."}, "notes": ["Charges from +3 to −1 were calculated, in a supercell of 64 atoms whose images lie 11.8 Å apart. There, at one mean-value k-point, away from Γ, VASP relaxed 21 defect structures with PBEsol, and then, with r²SCAN, the best at each charge that the defect held. A relaxation stops, often at its first step in the second functional, once it is predicted to gain under 4 meV more in the first or 8 meV in the second, and that gain is counted. One that runs out of steps may have up to 50 meV left. The size correction (after Kumagai and Oba) uses a static permittivity of 8.5 to 9.7 by axis.", "Where Ni has a partly filled d or f shell, its levels are less sure, since its structures and spins are r²SCAN's, and a hybrid too can misplace such a shell.", "Only the nearest neighbours are listed, so longer bonds may be left out.", "The remaining notes are on the crystal's structure and ground state.", "r²SCAN puts Cu's and Ag's filled d levels too high, so such a compound's gap is typically 0.6 to 1.1 eV too narrow, and can close."], "values": {"host_band_gap_eV": 2.33, "stable_charges": [1, 0], "transition_levels": [{"charges": "+1/0", "above_valence_band_eV": 0.51, "below_conduction_band_eV": 1.82}]}, "structure": {"cell": {"a": 7.611, "b": 6.44, "c": 6.239}, "sites": [["Cu", "4b", 0.2484, 0.1752, 0], ["Cd", "2a", 0, 0.3468, 0.4969], ["Si", "2a", 0, 0.6809, 0.9934], ["S", "2a", 0, 0.359, 0.9042], ["S", "2a", 0, 0.7086, 0.3361], ["S", "4b", 0.2238, 0.8405, 0.8653]], "relaxed_in": "r²SCAN", "starting_structure": "a calculated one from the Materials Project"}, "ground_state": {"method": "r²SCAN", "program": "our DFT code", "energy_above_hull_meV_per_atom": 0, "magnetic_order": "none"}, "notes_on_the_results": {"notes": ["VASP then ran HSE06 on three of the defect's structures and on the perfect cell, with the atoms held. Those are the states that were stable in r²SCAN or might become so, and the hybrid hasn't tested any other charge. The valence-band top is the perfect cell's highest level, moved by r²SCAN's step from its k-point to the true top, and the gap of 2.3 eV is HSE06's by our DFT code.", "As the Fermi level rises through the gap, the defect's charge goes from +1 to 0. (+1/0) lies 0.51 eV above the valence-band top and 1.82 eV below the conduction-band bottom. No negative state was found to be stable in the gap (though the crossing (0/−1) lies only 0.26 eV inside the conduction band).", "Counting from the valence-band top, the study from r²SCAN's energies, in the same gap, has (+1/0) at 0.82 eV; (0/−1) at 1.99 eV.", "At a charge of +1, with two unpaired electrons and 83% of the atoms' spin on one Ni, it has 4 S at 2.29 Å, where Cu had 4 S at 2.29 to 2.32 Å. At a charge of 0, with one unpaired electron and 95% of the atoms' spin on one Ni, it has 4 S at 2.26 to 2.29 Å, where Cu had 4 S at 2.29 to 2.32 Å."]}, "run_times": {"this_property": ["Our DFT code, r²SCAN single point (16 atoms, 36 k-points): 34 s on 4 vCPUs (Intel Xeon).", "Our DFT code, HSE06 single point with band energies (16 atoms, 54 k-points, bands at 1 k-point): 2.4 min on 16 vCPUs (Intel Xeon).", "Our DFT code, r²SCAN single point with band energies (16 atoms, 64 k-points, bands at 4 k-points): 17 s on 4 vCPUs (AMD EPYC).", "Our DFT code, r²SCAN DFPT Γ-point phonons, permittivity and Born charges with their ground state (16 atoms, 72 k-points, 72-point k-mesh for the density and further k-points of its own for the field's response): 86 s on 16 vCPUs (AMD EPYC).", "pydefect, finite-size charge corrections, 23 runs: 2 to 3 s each on 4 vCPUs (AMD EPYC), summing to 54 s.", "Its runs, timed or not, include those on the perfect crystal, and the semilocal search for the defect's structures."]}}